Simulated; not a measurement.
{"formula": "TiNb3", "space_group": "P4/mmm", "property": "plasma frequency and Fermi velocity", "method": {"name": "r²SCAN", "program": "The DFT code and BoltzTraP2 26.3.1", "known_error": "In our tests on 28 metals, its plasma frequencies missed the measured ones by 13% in the median and were mostly too high, most of all in the magnets Fe and FeSn, at 1.7 and 2.6 times the measured."}, "notes": ["BoltzTraP2 interpolated the bands from 356 irreducible k-points. The sums over the Fermi surface are at 300 K, without spin–orbit coupling. The plasma frequency is Drude's, unscreened. All electrons are taken to have one mean free path λ, which isn't calculated. Correlations that make electrons heavier are left out.", "These are the figures of the magnetic order that is given, and can change much with that order.", "The remaining notes are on the crystal's structure and ground state.", "r²SCAN can give a metal moments that are too large, or that the real one lacks, and can choose the wrong order."], "values": {"plasma_frequency_eV": 6.11, "rms_fermi_velocity_1e5_m_per_s": 4.15, "resistivity_times_mean_free_path_1e-16_ohm_m2": 5.82, "lowest_plasma_frequency_eV": 5.79, "highest_plasma_frequency_eV": 6.26, "resistivity_times_mean_free_path_along_best_axis_1e-16_ohm_m2": 5.53, "resistivity_times_mean_free_path_along_worst_axis_1e-16_ohm_m2": 6.49}, "structure": {"cell": {"a": 3.306, "c": 6.54}, "sites": [["Ti", "1a", 0, 0, 0], ["Nb", "1b", 0, 0, 0.5], ["Nb", "2h", 0.5, 0.5, 0.2557]], "relaxed_in": "r²SCAN", "starting_structure": "a calculated one from the Alexandria database"}, "ground_state": {"method": "r²SCAN", "program": "dft", "energy_above_hull_meV_per_atom": 41, "magnetic_order": "antiferromagnetic"}, "notes_on_the_results": {"notes": ["The plasma frequency is 6.26 eV in the ab plane and 5.79 along c, with a root mean square of 6.11. On their own k-mesh, these sums have 1.48 states per eV and atom at the Fermi level.", "The resistivity times λ is 5.53 × 10⁻¹⁶ Ω m² in the ab plane and 6.49 along c, with a harmonic mean of 5.82."]}, "run_times": {"this_property": ["r²SCAN single point with band energies, 5 runs (8 atoms, 1,372 k-points, spin-polarised): from 14 s (bands at 144 k-points) to 27 s (bands at 320 k-points) on 16 vCPUs (AMD EPYC), summing to 1.7 min.", "BoltzTraP2, band interpolation and Boltzmann transport, 3 runs (8 atoms, 20 bands): from 9 s (60 irreducible k-points) to 10 s (144 irreducible k-points) on 4 vCPUs (Intel Xeon), summing to 28 s.", "Together these used 30 vCPU-minutes."]}}